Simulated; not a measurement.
{"property": "core-level binding energies and their shifts (XPS)", "surface": "bare bixbyite In₂O₃(111)", "species": "ClF3 (chlorine trifluoride), after a reaction on the surface. It is split into ClF2 (bonded to the surface's In and O) and F (bonded to the surface's In). Within the adsorbate 1 Cl–F bond opened. Within the slab 2 In–O bonds opened.", "structure_from": "r²SCAN+rVV10 in our DFT code relaxed it, after a search with a learned potential. That search was for the whole adsorbate and met this product on the way, so other products may lie lower, and the barrier to it wasn't calculated. In that functional it lies at -4.12 eV from the clean slab and the free adsorbate.", "series": ["Core levels of the products of the adsorption of fluorinating gases on bare bixbyite In₂O₃(111), changing the gas", "Core levels of the products of the adsorption of the compounds MF3 on bare bixbyite In₂O₃(111), changing the central atom M", "Core levels of the products of the adsorption of ClF3 on bare oxides, changing the oxide", "Core levels of the products of the adsorption of ClF3 on bixbyite In₂O₃(111), changing how the surface is ended"], "slab": "The slab was cut from the bulk crystal, with 3 trilayers, of which the lowest is held. Its back is bare and relaxed. Here its cell has 72 O, 48 In, Cl and 3 F in all, on 1.78 nm², which makes 0.56 of the added species per nm².", "definition": "A binding energy is the energy that takes one electron out of that atom's core shell, with the other electrons relaxed and the nuclei held, as in the main line of an X-ray photoelectron spectrum (XPS). It counts from the clean face's vacuum level, with the substrate's own lines held where they are on the clean face, as spectra are aligned in practice. A measured spectrum counts from the sample's Fermi level, and so lies several eV lower, so it's the distances between the lines here, the substrate's included, that compare with one. A shift is this line less the other, so that a positive one is a higher binding energy. Its initial-state part is the change in the depth of the shell's Kohn–Sham level without a hole, and its final-state part is the rest, which is negative where the hole is better screened. Satellites, multiplets and vibrations are left out.", "method": "Plane-wave PAW DFT in VASP 6.6.1, in r²SCAN, HSE06 and PBEsol, all on that one structure, with a cutoff of 450 eV, real-space projectors, Gaussian smearing of 0.05 eV, the Γ point, and the Coulomb kernel cut off across the vacuum. The PAW files are O, In_d, Cl_GW and F. Each energy is the difference of two self-consistent total energies, with and without the hole (ΔSCF). The hole is spherical and has no spin, and the rest of the core is frozen. The runs have no spin. The electron leaves the slab. Our own classical correction turns the thin slab, with a hole in every cell, into a thick solid with one hole. It treats the hole as a charge in a layered dielectric (after Komsa and Pasquarello, Phys. Rev. Lett. 110, 095505, 2013), whose permittivity is the slab's own answer to a field in r²SCAN. With a hole the bands' fillings are held, with few or no empty bands, so VASP's warnings of too few bands and of their order are expected. The energy is minimised until a step gains under 3 meV, or for at most 16 steps (twice, if those still gain over 30), in PBEsol from the ground state's orbitals, and then in each other functional from the last one's. That aims at the state which grows out of the ground state, though where the hole pulls an empty level down, electrons can drift into it. Charges are Bader's, from critic2, and count the hole's own. They're only a rough guide to a shift, since a hole makes its atom's basin swell, and the border between two atoms of one element moves easily. So a species' gain of Bader electrons overstates what the hole draws from the slab, most of all where its atom is bonded to the surface. A bond here is a distance within about 0.4 Å of the sum of two covalent radii.", "scale": "The calculation gives only differences, so each functional is made to match one measured line of each element, which no shift depends on: Cl 2p3/2 at 207.39 eV in HCl gas (as given by Beach, 1985); F 1s at 694.31 eV in HF gas (as given by Beach, 1985); In 3d5/2 at 443.9 eV from the Fermi level in indium (as given by the X-Ray Data Booklet), with HSE06 made to match r²SCAN on InMe3 gas instead; O 1s at 539.9 eV in H2O gas (as given by Ozaki et al., 2016). ", "known_errors": "Our lab check was on OH, water and small molecules on oxides, half of them on TiO₂. r²SCAN missed 14 measured shifts between two lines of one element in one sample by 0.30 eV on average, or 11% of their mean size (HSE06 by 0.31 eV and PBEsol by 0.29 eV), and by 1.1 at most, and had the right sign in 14 of the 14 of 0.2 eV or more. It missed 4 distances between lines of unlike elements by 0.34 eV on average, or 0.16% (HSE06 by 0.26 eV and PBEsol by 0.53 eV), and by 0.5 at most. That met our own marks. It had no case like this one, with such a species on this sort of substrate, so these values' errors may be larger. The scale of In is set in a metallic crystal, and carries over to other materials less well. On such scales r²SCAN's binding energies of gases were off from measurements by -0.1 to +0.1 eV for Sn, -1.2 to -0.3 eV for Ti, -1.1 to -0.3 eV for Cr, +0.3 to +0.4 eV for Fe and +0.2 to +0.9 eV for Co (at most 0.3%), and no other element was tested. A distance between such a line and another element's has that error too, and shifts between like compounds should be surer. On the molecules by which we chose the PAW files, r²SCAN's shifts differed on average from those of all-electron PySCF, whose whole core relaxes, by 0.09 eV for Cl (3%; 7 molecules; 0.03 eV in the final-state part alone), 0.03 eV for F (3%; 8 molecules; 0.01 eV in the final-state part alone), 0.04 eV for In (2%; 3 molecules; 0.08 eV in the final-state part alone) and 0.03 eV for O (2%; 8 molecules; 0.05 eV in the final-state part alone). In tests on a few insulators and semiconductors, a line moved by 0.03 eV on average and 0.16 at most with the holes twice as far apart, at the same coverage (21 holes, in PBEsol); by 0.03 eV on average and 0.10 at most with a thicker slab (9 holes, in PBEsol); by 0.01 eV on average and 0.08 at most with a finer k-mesh (15 holes, in PBEsol); by 0.03 eV on average and 0.13 at most with a cutoff of 600 eV and exact projectors (9 holes, in r²SCAN). Between our thin slabs of one compound, the distance of the substrate's own lines from each other varies by up to about 0.4 eV (0.7 in SrTiO₃). No shift of a surface species from a free molecule was checked against measurements, and such a one also has the error of the face's vacuum level. The lines are for this coverage, and include the field of the species in the other cells. In three PBEsol tests outside metals, a quarter of the coverage moved a line by 0.14 to 0.37 eV, or 14 to 27% of the species' change to the vacuum level. A line also depends on its structure: bonds 0.02 Å shorter moved one molecule's Hf 4f by 0.22 eV.", "substrate": {"about": "Its own lines are of a hole on one atom near the clean slab's middle, which is only 4 Å under its outermost atoms, moved by their initial-state shifts to the mean of that element's atoms there.", "binding_energy_eV": {"In 3d5/2": {"r²SCAN": 449.37, "HSE06": 449.38, "PBEsol": 449.3}, "O 1s": {"r²SCAN": 534.94, "HSE06": 534.9, "PBEsol": 535.11}}, "standard_deviation_of_those_atoms'_levels_in_r²SCAN_eV": {"In": 0.1, "O": 0.14}, "electronic_permittivity_in_the_slab's_middle_in_r²SCAN": 4.5, "change_of_the_vacuum_level_from_the_clean_face's_in_r²SCAN_eV": 0.19}, "lines": [{"line": "Cl 2p3/2", "atom": "Cl1", "which_is": "Cl in ClF, bonded to F, and to O of the surface", "atoms_like_it_with_itself": 1, "bond_lengths_ang": {"F": [1.69], "surface O": [1.54]}, "height_over_the_clean_face's_outermost_heavy_atom_ang": 1.8, "doubt": "Its energy was slow to settle, probably as electrons drifted into a level that the hole pulls down. So every functional's value may include some or all of that transfer, and a measured line may be split, or lie higher. ", "binding_energy_eV": {"r²SCAN": 208.97, "HSE06": 209.57, "PBEsol": 208.89}, "shifts": [{"from": "free ClF3's Cl bonded to 3 F", "eV": {"r²SCAN": -3.82, "HSE06": -3.55, "PBEsol": -3.68}, "initial-state_part_in_r²SCAN_eV": -1.26, "final-state_part_in_r²SCAN_eV": -2.56}], "in_r²SCAN": {"bader_charge_without_and_with_the_hole_e": [1.21, 1.06], "species'_gain_of_bader_electrons_with_the_hole": 0.92, "correction_for_the_hole's_images_already_included_eV": 1.74}}, {"line": "F 1s", "atom": "F2", "which_is": "F, bonded to 3 In of the surface", "atoms_like_it_with_itself": 1, "bond_lengths_ang": {"surface In": [2.26, 2.3, 2.34]}, "height_over_the_clean_face's_outermost_heavy_atom_ang": 0.1, "binding_energy_eV": {"r²SCAN": 689.66, "HSE06": 689.55, "PBEsol": 689.57}, "shifts": [{"from": "free ClF3's F bonded to Cl (the mean of 3 such atoms, at 693.16 eV in r²SCAN, which lie from 692.35 to 694.77)", "eV": {"r²SCAN": -3.5, "HSE06": -3.56, "PBEsol": -3.6}, "initial-state_part_in_r²SCAN_eV": -1.91, "final-state_part_in_r²SCAN_eV": -1.59}], "in_r²SCAN": {"bader_charge_without_and_with_the_hole_e": [-0.78, -0.05], "species'_gain_of_bader_electrons_with_the_hole": 0.23, "correction_for_the_hole's_images_already_included_eV": 1.73}}, {"line": "F 1s", "atom": "F3", "which_is": "F, bonded to In of the surface", "atoms_like_it_with_itself": 1, "bond_lengths_ang": {"surface In": [2.1]}, "height_over_the_clean_face's_outermost_heavy_atom_ang": 0.8, "binding_energy_eV": {"r²SCAN": 688.94, "HSE06": 688.82, "PBEsol": 688.98}, "shifts": [{"from": "free ClF3's F bonded to Cl (the mean of 3 such atoms, at 693.16 eV in r²SCAN, which lie from 692.35 to 694.77)", "eV": {"r²SCAN": -4.22, "HSE06": -4.29, "PBEsol": -4.19}, "initial-state_part_in_r²SCAN_eV": -2.47, "final-state_part_in_r²SCAN_eV": -1.75}], "in_r²SCAN": {"bader_charge_without_and_with_the_hole_e": [-0.68, -0.01], "species'_gain_of_bader_electrons_with_the_hole": 0.26, "correction_for_the_hole's_images_already_included_eV": 1.88}}, {"line": "F 1s", "atom": "F4", "which_is": "F in ClF, bonded to Cl", "atoms_like_it_with_itself": 1, "bond_lengths_ang": {"Cl": [1.69]}, "height_over_the_clean_face's_outermost_heavy_atom_ang": 2.9, "doubt": "Its energy was slow to settle, probably as electrons drifted into a level that the hole pulls down. So every functional's value may include some or all of that transfer, and a measured line may be split, or lie higher. ", "binding_energy_eV": {"r²SCAN": 690.49, "HSE06": 690.67, "PBEsol": 690.49}, "shifts": [{"from": "free ClF3's F bonded to Cl (the mean of 3 such atoms, at 693.16 eV in r²SCAN, which lie from 692.35 to 694.77)", "eV": {"r²SCAN": -2.67, "HSE06": -2.45, "PBEsol": -2.68}, "initial-state_part_in_r²SCAN_eV": -0.55, "final-state_part_in_r²SCAN_eV": -2.12}], "in_r²SCAN": {"bader_charge_without_and_with_the_hole_e": [-0.44, 0.09], "species'_gain_of_bader_electrons_with_the_hole": 0.49, "correction_for_the_hole's_images_already_included_eV": 1.94}}, {"line": "In 3d5/2", "atom": "In5", "which_is": "surface In bonded to 5 O, and to F of the species", "atoms_like_it_with_itself": 4, "bond_lengths_ang": {"O": [2.13, 2.14, 2.22, 2.23, 2.26], "species F": [2.1]}, "height_over_the_clean_face's_outermost_heavy_atom_ang": -1.2, "binding_energy_eV": {"r²SCAN": 449.48, "HSE06": 449.49, "PBEsol": 449.41}, "shifts": [{"from": "the substrate's own line", "eV": {"r²SCAN": 0.12, "HSE06": 0.11, "PBEsol": 0.12}, "initial-state_part_in_r²SCAN_eV": -0.07, "final-state_part_in_r²SCAN_eV": 0.19}], "in_r²SCAN": {"bader_charge_without_and_with_the_hole_e": [1.97, 2.42], "range_of_the_like_atoms'_initial-state_shifts_from_this_one_eV": [-0.18, 0.17], "correction_for_the_hole's_images_already_included_eV": 1.66}}, {"line": "O 1s", "atom": "O6", "which_is": "surface O bonded to In, and to Cl of the species", "atoms_like_it_with_itself": 1, "bond_lengths_ang": {"In": [2.27], "species Cl": [1.54]}, "height_over_the_clean_face's_outermost_heavy_atom_ang": 0.8, "doubt": "Its energy was slow to settle, probably as electrons drifted into a level that the hole pulls down. So every functional's value may include some or all of that transfer, and a measured line may be split, or lie higher. ", "binding_energy_eV": {"r²SCAN": 538.18, "HSE06": 538.32, "PBEsol": 538.1}, "shifts": [{"from": "the substrate's own line", "eV": {"r²SCAN": 3.24, "HSE06": 3.42, "PBEsol": 2.99}, "initial-state_part_in_r²SCAN_eV": 2.13, "final-state_part_in_r²SCAN_eV": 1.11}], "in_r²SCAN": {"bader_charge_without_and_with_the_hole_e": [-0.86, -0.53], "correction_for_the_hole's_images_already_included_eV": 1.88}}], "agreement_of_the_functionals": {"shifts_whose_sign_they_agree_on": 6, "shifts_whose_sign_they_disagree_on": 0, "their_mean_span": "0.19 eV, or 6% of the shifts' mean size"}, "clean_face's_top_atoms'_binding_energies_in_r²SCAN_eV": ["O bonded to 3 In, 0.0 Å deep: 534.11", "In bonded to 6 O, 0.8 Å deep: 448.85", "In bonded to 6 O, 1.1 Å deep: 449.18", "In bonded to 5 O, 0.9 Å deep: 449.55", "O bonded to 4 In, 1.8 Å deep: 534.76", "O bonded to 3 In, 0.4 Å deep: 534.51", "O bonded to 3 In, 0.5 Å deep: 534.94"], "structure": {"about": "In Å, with z along the outward normal. The atoms with lines are numbered, and the rest of the species and the slab's nearest atoms follow.", "cell_ang": [[14.324, 0.0, 0.0], [-7.162, 12.405, 0.0], [0.0, 0.0, 21.0]], "atoms": ["Cl1 0.00 0.00 0.00", "F2 2.60 0.50 -1.76", "F3 -1.22 -1.43 -0.99", "F4 1.02 0.85 1.05", "In5 -0.79 -1.80 -3.02", "O6 -0.37 1.11 -1.00", "O 1.03 -2.74 -2.39", "O -2.52 -0.60 -3.38", "O -0.93 -1.92 -5.23", "O -1.30 -3.97 -3.21", "O 0.75 -0.25 -3.61", "In 4.37 1.52 -2.72", "In 0.92 1.69 -2.77", "In 2.52 -1.45 -3.05", "O 2.67 2.36 -3.82", "O 4.22 -0.37 -3.88", "O -0.99 2.21 -3.53", "O 0.87 3.76 -2.22", "In -2.94 1.55 -2.95", "In 0.85 -4.70 -2.94", "In 0.71 -0.59 -5.78", "O 5.99 0.44 -1.86", "In -2.54 -0.48 -5.64", "In -1.11 -3.99 -5.63", "O 4.37 3.46 -1.84", "O 4.09 -2.61 -2.20"]}, "run_times": ["the ground state of a slab in VASP, in PBEsol and then r²SCAN and then HSE06, with its answer to a field (124 atoms): 3,723 s on 16 vCPUs (Intel Xeon).", "a core hole of a slab in VASP, in PBEsol and then r²SCAN and then HSE06, 6 runs (124 atoms): 2,435 to 5,333 s each on 16 vCPUs (AMD EPYC, Intel Xeon).", "a core hole of a slab in VASP, in r²SCAN and then HSE06 (124 atoms): 6,310 s on 16 vCPUs (AMD EPYC)."]}